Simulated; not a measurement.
{"formula": "Bi2Se3", "space_group": "R-3m", "property": "a dopant's or impurity's charge states, levels and formation energy", "of": {"defect": "B on Se's site", "site": ["Se", "3a", 0, 0, 0]}, "series": ["Guests on Se's site in Bi2Se3 (R-3m)", "B on Se's site in different crystals"], "results": {"r²SCAN+rVV10": {"method": {"name": "r²SCAN+rVV10 supercell at one k-point, searched from several starting structures in PBEsol, corrected for its size, and set against HSE06's band edges, with the energies of the states that are stable or nearly so from a larger supercell of 95 atoms at four k-points", "program": "VASP 6.6.1 for the supercells and the alignment of the band edges, and our DFT code for the host's permittivities, gap in HSE06 and competing phases, with our own scripts for the search, the relaxations and the size correction", "known_error": "As it's run here, against 16 measured levels of s and p elements on a site (12 in Si or Ge), this method was 0.09 eV off on average, or 7% of the gap (34% at worst), where guessing mid-gap is 31% off. That passed our mark. It gave no value for 2 more. For impurities of all sorts it missed our pass mark in Ge, since it lacked over a fifth of the levels and it often mistook the change from one guest to another: 29 levels were 24% of the gap off on average, and mostly too high. The tests of the method as it's run here weren't blind: the calculation, and our rules for which values count, were refined after results on those cases had been seen, though nothing was fitted to them. Formation energies were checked only for 8 interstitial 3d metals in Si, and were 0.43 eV (16%) from measured ones on average, and mostly too low.", "formation_energies": "They are VASP's, all lowered by 0.09 eV, which is our DFT code's difference from it on single points at a charge of +5, each with its own elements. That is because VASP's PAW files here are lighter."}, "values": {"host_band_gap_in_HSE06_eV": 0.81, "stable_charges": null, "transition_levels": [{"charges": "+5/+4", "above_valence_band_eV": null, "below_conduction_band_eV": null}], "formation_energy_with_fermi_level_at_valence_band_top_eV": {"+5": 0.57, "+4": null}, "formation_energy_with_fermi_level_in_mid_gap_eV": 2.59, "growth_for_these_energies": {"favours_the_defect": "most", "chemical_potentials_from_elements_at_0_K_eV": {"B": -0.1, "Se": -0.73}, "in_equilibrium_with": ["elemental Bi", "solid B₆Se (structure from our own calculations)"]}, "unpaired_electrons": {"+5": 0, "+4": 1}}, "bader_charges": {"method": "Bader's partition of r²SCAN+rVV10's density in our DFT code, on VASP's structures and spins, in units of e. They are usually much smaller than formal charges.", "by_the_cell's_charge": {"+5": {"guest": 0.84, "atom_that_it_replaces": -0.9, "nearest_neighbours": [{"element": "Se", "count": 4, "mean_charge": -0.6, "in_the_perfect_crystal": -0.66}]}, "+3": {"guest": 0.82, "atom_that_it_replaces": -0.9, "nearest_neighbours": [{"element": "Se", "count": 4, "mean_charge": -0.62, "in_the_perfect_crystal": -0.66}]}, "−3": {"guest": -1.0, "atom_that_it_replaces": -0.9, "nearest_neighbours": [{"element": "Bi", "count": 6, "mean_charge": 0.94, "in_the_perfect_crystal": 1.11}]}}}, "second_code": {"method": "Our DFT code repeated the stable states in r²SCAN+rVV10 as single points on VASP's structures and spins, with its own PAW files and its own energies of the elements. It then searched each for a lower electronic state, with the spin free and the atoms held. The structures, the band edges, any change in a larger supercell and any hydrogen-like estimate are taken from the first calculation, so those aren't checked.", "formation_energy_from_the_elements_in_mid_gap": {"VASP_eV": 3.31, "dft_eV": 3.22, "difference_as_percent": -2.8}, "search_by_charge": {"+5": "It found no state more than 0.05 eV lower.", "+3": "It found no state more than 0.05 eV lower.", "−3": "It found no state more than 0.05 eV lower."}}}, "HSE06": {"method": {"name": "HSE06 supercell at one k-point, with the atoms relaxed from where r²SCAN+rVV10 left them after a search in PBEsol, and corrected for its size, with r²SCAN+rVV10's changes of energy in a larger supercell of 95 atoms at four k-points", "program": "Our DFT code, after the semilocal runs in VASP 6.6.1, with our own scripts for the search, the relaxations and the size correction", "known_error": "As it's run here, against 18 measured levels of s and p elements on a site (13 in Si or Ge), this method was 0.08 eV off on average, or 9% of the gap (36% at worst), and mostly too high, where guessing mid-gap is 32% off. That passed our mark. For impurities of all sorts it missed our pass mark in Ge, since it lacked over a fifth of the levels and it often mistook the change from one guest to another: 30 levels were 24% of the gap off on average, and mostly too high. The tests of the method as it's run here weren't blind: the calculation, and our rules for which values count, were refined after results on those cases had been seen, though nothing was fitted to them."}, "values": {"host_band_gap_eV": 0.84, "stable_charges": [5, 3, -3], "further_charges_may_be_stable": true, "transition_levels": [{"charges": "+5/+3", "above_valence_band_eV": 0.55}, {"charges": "+3/-3", "above_valence_band_eV": 0.81, "below_conduction_band_eV": 0.03}]}, "second_code": {"method": "For a random sample, VASP repeated this study in HSE06 with its own PAW files, from the same structures of r²SCAN's, which it relaxed. It shares the host's gap, the step from the supercell's k-point to the valence-band top, the permittivity and r²SCAN's changes in a larger supercell. It tried only the spins that r²SCAN had, and made no search for a lower state.", "levels_above_valence_band": {"(+5/+3)": {"dft_eV": 0.55, "VASP_eV": 0.56, "difference_as_percent_of_the_gap": 2.0}}, "formation_energy_from_the_elements_in_mid_gap": {"dft_eV": 2.48, "VASP_eV": 2.39, "difference_as_percent": -3.7}}}, "DD-RSH-CAM": {"method": {"name": "DD-RSH-CAM supercell at one k-point, with the atoms relaxed from where r²SCAN+rVV10 left them after a search in PBEsol, and corrected for its size, with r²SCAN+rVV10's changes of energy in a larger supercell of 95 atoms at four k-points", "program": "Our DFT code, after the semilocal runs in VASP 6.6.1, with our own scripts for the search, the relaxations and the size correction", "known_error": "As it's run here, against 16 measured levels of s and p elements on a site (13 in Si or Ge), this method was 0.10 eV off on average, or 10% of the gap (42% at worst), and mostly too high, where guessing mid-gap is 31% off. That passed our mark. It gave no value for 2 more. For impurities of all sorts it missed our pass mark in Ge, since it lacked over a fifth of the levels and it often mistook the change from one guest to another: 30 levels were 23% of the gap off on average, and mostly too high. The tests of the method as it's run here weren't blind: the calculation, and our rules for which values count, were refined after results on those cases had been seen, though nothing was fitted to them."}, "values": {"host_band_gap_eV": 0.75, "stable_charges": [5, 3, -3], "further_charges_may_be_stable": true, "transition_levels": [{"charges": "+5/+3", "above_valence_band_eV": 0.43, "below_conduction_band_eV": 0.32}, {"charges": "+3/-3", "above_valence_band_eV": 0.73, "below_conduction_band_eV": 0.01}]}, "second_code": {"method": "For a random sample, VASP repeated this study in DD-RSH-CAM with its own PAW files, from the same structures of r²SCAN's, which it relaxed. It shares the host's gap, the step from the supercell's k-point to the valence-band top, the permittivity and r²SCAN's changes in a larger supercell. It tried only the spins that r²SCAN had, and made no search for a lower state.", "levels_above_valence_band": {"(+5/+3)": {"dft_eV": 0.43, "VASP_eV": 0.48, "difference_as_percent_of_the_gap": 6.8}}, "differences": "The charges that come out stable in the supercell, before any doubt of them, are +5, +3, −3 in our DFT code, but +5, +3 in VASP."}}}, "formation_energy_from_the_elements_in_mid_gap": {"about": "The guest comes from its element at 0 K, and any atom that it replaces returns to its own, so no compound limits their chemical potentials. The Fermi level is in the middle of HSE06's gap, and each method has its own lowest charge there. The elements have r²SCAN's structures and magnetic orders in each method, but for weak moments and moves worth under 0.05 eV, and any change that r²SCAN found in a larger supercell is added in each. Unless it's noted otherwise, the r²SCAN and rev-vdW-DF2 values are VASP's, shifted by our DFT code's difference from it on single points in r²SCAN. The HSE06 value comes from the same code and supercells as its levels, with no dispersion forces. The rev-vdW-DF2 value comes from single points in VASP on r²SCAN's structures and spins, at each charge within 0.5 eV of the lowest in r²SCAN. HSE06's and rev-vdW-DF2's formation energies haven't been checked against measurements. The charge in mid-gap is +5 in r²SCAN+rVV10, +5 in HSE06, +3 in rev-vdW-DF2.", "r²SCAN+rVV10": {"program": "VASP, shifted towards our DFT code", "charge": 5, "energy_eV": 3.22}, "HSE06": {"program": "our DFT code", "charge": 5, "energy_eV": 2.48, "by_charge_with_fermi_level_at_valence_band_top_eV": {"+3": 1.48, "−3": 6.33}}, "rev-vdW-DF2": {"program": "VASP, shifted towards our DFT code", "charge": 3, "energy_eV": 3.02}}, "explaining_quantities": {"about": "These are for the first supercell, and the charges that came out stable, except those whose energy is only an estimate. Each functional relaxes from the last one's structure, and stops once it's predicted to gain under 8 meV more (16 in r²SCAN, after its first step), so distances may be a few hundredths of an Å off its own minimum, or still the last one's. One k-point can split bonds that should be equal, by as much as 6% for a soft centre in a narrow gap, and so a splitting of that size doesn't show a real distortion. A guest's move off its site may be false too. Orbitals are Kohn–Sham ones at the supercell's one k-point, which misses the band edges, and count from that functional's own valence-band top with no correction for the cell's charge, so they aren't transition levels. The nearest atoms needn't all be bonded.", "host_band_edges_on_r²SCAN+rVV10's_structure_with_the_mean_potentials_aligned": {"r²SCAN+rVV10": {"valence_band_top_eV": 0.0, "conduction_band_bottom_eV": 0.59}, "HSE06": {"conduction_band_bottom_eV": 0.64}}, "host_static_permittivity_in_r²SCAN_principal_values": [14.5, 81.7, 81.7], "r²SCAN+rVV10": {"moments_and_shares": "within VASP's atomic spheres", "nearest_atoms_of_the_replaced_atom_Å": {"Bi": [3.07, 3.07, 3.07, 3.07, 3.07, 3.07]}, "by_charge": {"+5": {"is_settled": false, "nearest_atoms_Å": {"Se": [2.09, 2.09, 2.09, 2.1], "Bi": [3.39, 3.4]}, "guest_off_its_site_Å": 4.28, "the_cell's_moment_μB": 0, "highest_filled_orbital": {"eV": -0.31, "percent_on_the_guest": 0}, "lowest_empty_orbital": {"eV": 0.77, "percent_on_the_guest": 0}}, "+3": {"is_settled": false, "nearest_atoms_Å": {"Se": [2.08, 2.09, 2.09, 2.11], "Bi": [3.38, 3.39]}, "guest_off_its_site_Å": 4.23, "largest_move_of_a_host_atom_Å": 0.44, "the_cell's_moment_μB": 0, "highest_filled_orbital": {"eV": 0.4, "percent_on_the_guest": 0}, "lowest_empty_orbital": {"eV": 1.11, "percent_on_the_guest": 2}}, "-3": {"is_settled": false, "nearest_atoms_Å": {"Bi": [2.65, 2.65, 2.68, 2.69, 2.69, 2.69]}, "guest_off_its_site_Å": 0.0, "largest_move_of_a_host_atom_Å": 0.43, "the_cell's_moment_μB": 0, "highest_filled_orbital": {"percent_on_the_guest": 11}, "lowest_empty_orbital": {"eV": 1.05, "percent_on_the_guest": 1}}}}, "HSE06": {"moments_and_shares": "Hirshfeld's and Voronoi's, in our DFT code", "nearest_atoms_of_the_replaced_atom_Å": {"Bi": [3.06, 3.06, 3.06, 3.06, 3.07, 3.07]}, "by_charge": {"+5": {"nearest_atoms_Å": {"Se": [2.07, 2.08, 2.09, 2.1], "Bi": [3.38, 3.39]}, "guest_off_its_site_Å": 4.26, "largest_move_of_a_host_atom_Å": 0.48, "the_cell's_moment_μB": 0, "highest_filled_orbital": {"eV": -0.3, "percent_on_the_guest": 0}, "lowest_empty_orbital": {"eV": 1.22, "percent_on_the_guest": 0}}, "+3": {"nearest_atoms_Å": {"Se": [2.05, 2.07, 2.07, 2.09], "Bi": [3.38, 3.39]}, "guest_off_its_site_Å": 4.22, "largest_move_of_a_host_atom_Å": 0.45, "the_cell's_moment_μB": 0, "highest_filled_orbital": {"eV": 0.48, "percent_on_the_guest": 0}, "lowest_empty_orbital": {"eV": 1.46, "percent_on_the_guest": 1}}, "-3": {"nearest_atoms_Å": {"Bi": [2.62, 2.62, 2.66, 2.67, 2.67, 2.67]}, "guest_off_its_site_Å": 0.0, "largest_move_of_a_host_atom_Å": 0.45, "the_cell's_moment_μB": 0, "highest_filled_orbital": {"eV": -0.13, "percent_on_the_guest": 16}, "lowest_empty_orbital": {"eV": 1.3, "percent_on_the_guest": 2}}}}, "DD-RSH-CAM": {"moments_and_shares": "Hirshfeld's and Voronoi's, in our DFT code", "nearest_atoms_of_the_replaced_atom_Å": {"Bi": [3.07, 3.07, 3.07, 3.07, 3.07, 3.07]}, "by_charge": {"+5": {"nearest_atoms_Å": {"Se": [2.08, 2.08, 2.08, 2.1], "Bi": [3.39, 3.39]}, "guest_off_its_site_Å": 4.27, "largest_move_of_a_host_atom_Å": 0.48, "the_cell's_moment_μB": 0, "highest_filled_orbital": {"percent_on_the_guest": 0}, "lowest_empty_orbital": {"eV": 1.09, "percent_on_the_guest": 0}}, "+3": {"nearest_atoms_Å": {"Se": [2.07, 2.08, 2.08, 2.11], "Bi": [3.38, 3.39]}, "guest_off_its_site_Å": 4.21, "largest_move_of_a_host_atom_Å": 0.43, "the_cell's_moment_μB": 0, "highest_filled_orbital": {"eV": 0.44, "percent_on_the_guest": 0}, "lowest_empty_orbital": {"eV": 1.35, "percent_on_the_guest": 2}}, "-3": {"nearest_atoms_Å": {"Bi": [2.63, 2.63, 2.67, 2.68, 2.68, 2.68]}, "guest_off_its_site_Å": 0.0, "largest_move_of_a_host_atom_Å": 0.44, "the_cell's_moment_μB": 0, "highest_filled_orbital": {"eV": -0.15, "percent_on_the_guest": 16}, "lowest_empty_orbital": {"eV": 1.21, "percent_on_the_guest": 2}}}}}, "structure": {"host": {"relaxed_in": "r²SCAN+rVV10", "relaxed_by": "our DFT code", "cell": {"a": 4.145, "c": 29.28}, "sites": [["Bi", "6c", 0, 0, 0.3994], ["Se", "3a", 0, 0, 0], ["Se", "6c", 0, 0, 0.2143]], "starting_structure": "a measured one from the Crystallography Open Database"}, "defect_in_r²SCAN+rVV10": {"supercell_vectors_Å": [[-10.362, 3.589, 0.0], [-4.145, -4.786, -9.76], [-6.217, -5.982, 9.76]], "the_16_nearest_atoms_from_the_guest_by_charge_Å": {"+5, not settled": [["Se", 0.0, -0.03, 2.09], ["Se", 1.74, 1.0, -0.58], ["Se", -1.72, 1.02, -0.59], ["Se", -0.01, -2.02, -0.59], ["Bi", 2.07, -1.23, -2.39], ["Bi", 0.01, 2.46, -2.34], ["Bi", -2.12, -1.23, -2.41], ["Bi", 0.04, 2.51, 3.56], ["Bi", 2.21, -1.21, 3.57], ["Bi", -2.23, -1.25, 3.58], ["Se", 2.09, 3.59, 1.93], ["Se", -2.05, 3.6, 1.98], ["Se", 2.1, -3.58, 2.01], ["Se", 4.18, 0.05, 2.0], ["Se", -4.19, 0.0, 1.99], ["Se", 4.0, -2.33, -0.86]], "+3, not settled": [["Se", 1.73, 0.98, -0.59], ["Se", 0.0, -0.02, 2.09], ["Se", -1.72, 1.02, -0.61], ["Se", -0.04, -2.02, -0.61], ["Bi", 1.97, -1.21, -2.47], ["Bi", 0.0, 2.4, -2.39], ["Bi", -2.08, -1.2, -2.46], ["Bi", 2.21, -1.2, 3.59], ["Bi", -0.01, 2.52, 3.62], ["Bi", -2.21, -1.27, 3.62], ["Se", 2.1, -3.59, 2.05], ["Se", -2.08, 3.61, 2.03], ["Se", 2.07, 3.63, 2.04], ["Se", -4.18, -0.02, 2.04], ["Se", 4.15, 0.03, 2.11], ["Se", 3.99, -2.32, -0.86]], "-3, not settled": [["Bi", -1.82, -1.06, 1.61], ["Bi", 1.83, 1.06, -1.61], ["Bi", -1.85, 1.07, -1.62], ["Bi", -0.01, 2.14, 1.63], ["Bi", 1.86, -1.08, 1.62], ["Bi", 0.01, -2.14, -1.63], ["Se", -2.01, 1.16, 3.41], ["Se", 2.01, -1.16, -3.41], ["Se", -0.01, 2.34, -3.4], ["Se", -2.05, -1.18, -3.39], ["Se", 2.06, 1.18, 3.38], ["Se", 0.01, -2.34, 3.41], ["Se", -2.06, 3.62, 0.0], ["Se", 2.06, -3.62, 0.0], ["Se", -4.18, 0.01, 0.01], ["Se", 4.18, -0.01, -0.01]]}}}, "notes": {"on all the methods": ["Charges from +5 to −3 were calculated, in a supercell of 50 atoms whose images lie 11.0 Å apart. There, at one mean-value k-point, away from Γ, VASP relaxed 160 defect structures with PBEsol, and then, with r²SCAN+rVV10, the best at each charge that the defect held. A relaxation stops, often at its first step in the second functional, once it is predicted to gain under 4 meV more in the first or 8 meV in the second (16 after its first step), and that gain is counted. One that runs out of steps may have up to 50 meV left. The size correction (after Kumagai and Oba) uses a static permittivity of 15 to 82 by axis. Of the structures in PBEsol, 52 began from random distortions on the reported site, at charges of +5, +4, +3, +1 and −3, and five of these came to no usable end. Where PBEsol left other forms near the best there, the lowest few were relaxed in r²SCAN+rVV10 too. Last, eight in PBEsol began from the best structure of a nearby charge, which led to a lower state at a charge of +3. That stage, with its finds carried to nearby charges, lowered the first supercell's own state by 0.52 eV at +3, 0.14 eV at +2 and 0.16 eV at +1. Since the first supercell's size can decide between close structures, one more of them, at a charge of +5, was relaxed in r²SCAN+rVV10 in a larger one too. No clearly lower state came of that. Each of two sites of Se had its own search through the charges. The numbers here are for the site Se1, on which the defect costs least in PBEsol at a charge of −3.", "The levels on the other site are only for information, and are from r²SCAN+rVV10's energies in the first supercell, counted from HSE06's valence-band top. On Se2 it costs 0.15 eV less in mid-gap, and has (+5/+3) at 0.48 eV; (+3/+2) shallow, about 0.01 eV from the conduction-band bottom by a hydrogen-like model; (+2/+1) shallow, under 0.01 eV from the conduction-band bottom by a hydrogen-like model; (+1/0) shallow, under 0.01 eV from the conduction-band bottom by a hydrogen-like model.", "At a charge of +3 and +5 it has moved so far that it is really an interstitial beside a vacancy.", "Only the nearest neighbours are listed, so longer bonds may be left out.", "An element's sites are numbered in the order in which the structure lists them.", "Every value leaves out spin–orbit coupling, which in r²SCAN+rVV10 narrows the host's gap by 0.55 eV (91%).", "The host was relaxed with its symmetry kept. On a coarser k-mesh that both codes took, VASP's gap with the supercell's PAW files differs from our DFT code's in HSE06 by +0.001 eV (+0.1%), and in DD-RSH-CAM by +0.022 eV (+3.0%).", "DD-RSH-CAM's share of exact exchange comes from the electronic permittivity in r²SCAN, and wasn't made self-consistent. Fitted to the screening in the random-phase approximation on r²SCAN's bands, its inverse range is 1.19 Å⁻¹.", "Spin–orbit coupling closes the host's gap in r²SCAN, or nearly does, and may invert its bands, so that gap's change may understate how far the edges move.", "The search can still miss a lower structure. In 91 settled defects of a random sample, twelve further random starting structures at each charge that they held lowered the least energy at some Fermi level by over 0.1 eV in 11, in r²SCAN's first supercell. The median of those falls was 0.4 eV (17% of the gap), and the largest 1.9 eV. Counting unstable charges too, 27 of 424 states fell by over 0.1 eV. This record's values include no such further random structures.", "At a charge of +2 and +1, the search's last stage replaced its earlier state, for a gain of under 0.5 eV. That earlier state could still be the lower in a larger supercell or a hybrid.", "To scale any error here, 0.1 eV is 12% of this crystal's gap in HSE06. The tests and other runs of ours that the methods' notes cite mostly used earlier builds of the programs."], "on r²SCAN+rVV10": ["Aligned by the mean electrostatic potential, HSE06's valence-band top lies 0.17 eV below r²SCAN+rVV10's, and its conduction-band bottom 0.05 eV above r²SCAN+rVV10's, whose gap is 0.59 eV with the supercell's settings. Unless it is said below, a deep level stays put while those edges move, so its depth changes by that edge's shift.", "With r²SCAN+rVV10, VASP also relaxed the states that are stable or nearly so in a larger supercell, of 95 atoms whose images lie 14.3 Å apart, and corrected them likewise. That changed their energies by +0.88 eV at +5, +0.67 eV at +4, +0.35 eV at +3, +0.29 eV at +2, +0.21 eV at +1, +0.07 eV at 0, +0.04 eV at −1, +0.15 eV at −2 and +0.32 eV at −3. In that cell they and the perfect crystal were last relaxed with four k-points in place of one, which by itself changed their energies by up to 0.23 eV, except that a state with a trapped or a widely spread carrier kept one, and takes that change from a state without it. The results include those changes, while the structures and the relaxation that follows a capture are the first cell's. Any other charge takes the change of the nearest one that was repeated. Counting from the valence-band top, the first cell alone gave (+5/+3) at 0.69 eV; (+3/−3) at 0.70 eV. Not all of that is settled. A still larger cell might move (+5/+3) and the formation energy by up to as much again, either way.", "At a charge of −3, it has 6 Bi at 2.65 to 2.69 Å, where Se had 6 Bi at 3.08 Å. At a charge of +3, it has 4 Se at 2.08 to 2.11 Å, where Se had 6 Bi at 3.08 Å (of which 6 Bi are now 3.38 to 6.57 Å away), and lies 4.2 Å off the site. At a charge of +5, it has 4 Se at 2.09 Å, where Se had 6 Bi at 3.08 Å (of which 6 Bi are now 3.39 to 6.76 Å away), and lies 4.3 Å off the site.", "At a charge of +1 it or the atoms near it can rearrange, but the best such structure that was found misses being stable by 0.17 eV where it comes nearest: it has 2 Se at 1.96 Å and 1 Bi at 2.40 Å, where Se had 6 Bi at 3.08 Å (of which 5 Bi are now 4.06 to 6.08 Å away), and lies 3.2 Å off the site, and one Bi atom has moved 1.6 Å away from the defect's site.", "The following capture's numbers are only for information, and aren't settled, since the energy of one of its two charges isn't. At a charge of +4 the defect can capture an electron from the conduction-band bottom, which frees 0.50 eV. The atoms then move, by 3.2 amu^½ Å in mass-weighted distance, and give 0.11 eV to phonons, so the emission peaks at 0.39 eV. By the forces that set off that motion, the phonons' mean energy is 15 meV, and so the Huang–Rhys factor is 7.1. That makes the band 0.10 eV wide at half its height in the cold, and 0.18 eV at 300 K. The two states' parabolas cross 0.35 eV up, which is the classical barrier to capture without light. Any error in HSE06's gap passes into these energies. This capture is at the level (+4/+3), 0.31 eV above the valence-band top and 0.50 eV below the conduction-band bottom. That isn't among the levels above, since the state at a charge of +4 misses being stable by 0.12 eV where it comes nearest. In that state, with one unpaired electron, it has 4 Se at 2.09 Å, where Se had 6 Bi at 3.08 Å (of which 6 Bi are now 3.39 to 6.66 Å away), and lies 4.3 Å off the site.", "At a charge of +5 the correction for the cell's size is −0.2 eV. It takes the charge as a point, and hasn't been tested here at so high a charge, so what rests on that state is less sure than usual.", "The charge +4 misses being stable by 0.12 eV. But its electron is taken to move with the conduction-band bottom from r²SCAN to HSE06, which adds 0.05 eV, while those at +3 aren't, in much the same structure. So it may be stable, and its energy and levels aren't settled. Whether a charge more negative than +4 is stable isn't known, since that turns on an energy that this method can't give.", "These numbers aren't settled, and are only for information. The charges that came out stable are +5, +3 and −3. With the Fermi level at the valence-band top, the formation energy came out at 1.11 eV at a charge of +4, 1.42 eV at +3, 2.99 eV at +1, 4.95 eV at −1, 5.36 eV at −2 and 5.61 eV at −3. Counted from the valence-band top, the runs put the level (+5/+3) at 0.43 eV and the level (+3/−3) at 0.70 eV.", "The chemical potentials rest on energies at 0 K in r²SCAN+rVV10, by our DFT code, of the elements, the host and any competing phases, each relaxed within its symmetry and searched for lower magnetic states in small cells. Those phases were picked from lists of known and predicted crystals by earlier calculations and learned potentials' estimates, so one may have been missed. Unmeasured cells that seem to be only the host with a little of the guest weren't counted.", "The potentials depend on a compound of which our lists have no measured structure. If it isn't really so stable, the defect would usually cost less."], "on HSE06": ["Our DFT code then relaxed the perfect cell and ten of the defect's structures in HSE06, on the same lattice but without dispersion forces. The perfect cell's atoms moved by up to 0.03 Å, which gained 0.04 eV, and the defect's structures were given the same moves beforehand. The valence-band top and the gap of 0.84 eV are HSE06's by our DFT code for the crystal's own cell, whose atoms were relaxed likewise, but on a k-mesh and with its symmetry kept. That widened the gap by 0.03 eV.", "At each structure's end our DFT code searched for a lower electronic state, with the net spin free. The atoms were held in that search, so it can miss a state that is lower only once they have moved. For the states that count it found none more than 0.03 eV lower.", "With r²SCAN+rVV10, VASP also relaxed the states that are stable or nearly so in a larger supercell, of 95 atoms whose images lie 14.3 Å apart, and corrected them likewise. That changed their energies by +0.88 eV at +5, +0.67 eV at +4, +0.35 eV at +3, +0.29 eV at +2, +0.21 eV at +1, +0.07 eV at 0, +0.04 eV at −1, +0.15 eV at −2 and +0.32 eV at −3. In that cell they and the perfect crystal were last relaxed with four k-points in place of one, which by itself changed their energies by up to 0.23 eV, except that a state with a trapped or a widely spread carrier kept one, and takes that change from a state without it. HSE06 wasn't run in that cell, and its energies at those charges are given the same changes. A still larger cell might move a level by up to as much again, either way. Any other charge takes the change of the nearest one that was repeated.", "As the Fermi level rises through the gap, the defect's charge goes from +5 to +3, then −3. (+5/+3) lies 0.55 eV above the valence-band top and 0.29 eV below the conduction-band bottom. It takes more than one electron at once, but there the charge +4 lies 0.09 eV higher, so near that a negative U isn't shown. (+3/−3) lies 0.81 eV above the valence-band top and 0.03 eV below the conduction-band bottom. It takes more than one electron at once (negative U), and there the charge +2 lies 0.02 eV higher by a hydrogen-like estimate, +1 lies 0.04 eV higher by a hydrogen-like estimate, 0 lies 0.07 eV higher by a hydrogen-like estimate, −1 lies 0.88 eV higher and −2 lies 0.44 eV higher.", "Counting from the valence-band top, the study from r²SCAN+rVV10's energies, in HSE06's gap of 0.81 eV on r²SCAN's structure, has (+5/+3) at 0.43 eV; (+3/−3) at 0.70 eV. Not all of that study's levels are settled.", "At a charge of −3, it has 6 Bi at 2.62 to 2.67 Å, where Se had 6 Bi at 3.07 Å. At a charge of +3, it has 4 Se at 2.05 to 2.09 Å, where Se had 6 Bi at 3.07 Å (of which 6 Bi are now 3.38 to 6.52 Å away), and lies 4.2 Å off the site. At a charge of +5, it has 4 Se at 2.08 Å, where Se had 6 Bi at 3.07 Å (of which 6 Bi are now 3.38 to 6.74 Å away), and lies 4.3 Å off the site.", "At a charge of +1 it can rearrange, but the best such structure that was found misses being stable by 0.17 eV where it comes nearest: it has 2 Se at 1.95 Å and 1 Bi at 2.38 Å, where Se had 6 Bi at 3.07 Å (of which 5 Bi are now 4.08 to 6.11 Å away), and lies 3.2 Å off the site, and one Bi atom has moved 1.6 Å away from the defect's site.", "The defect's own relaxation in HSE06 gained 0.05 eV at +5, 0.05 eV at +4, 0.08 eV at +3, 0.03 eV at +2, 0.05 eV at +1, 0.04 eV at 0, 0.02 eV at −1, 0.03 eV at −2 and 0.02 eV at −3.", "The following capture's numbers are only for information, and aren't settled, since one of its two states isn't counted as stable. At a charge of +3 the defect can capture a hole from the valence-band top, which frees 0.46 eV. The atoms then move, by 4.4 amu^½ Å in mass-weighted distance, and give 0.36 eV to phonons, so the emission peaks at 0.09 eV. Of that relaxation, 0.17 eV is the correction for the cell's size, mostly for the ions' polarisation beyond it. The motion and its forces are only those within the cell. By the forces that set off that motion, the phonons' mean energy is 15 meV, and so the Huang–Rhys factor is 25. That makes the band 0.17 eV wide at half its height in the cold, and 0.33 eV at 300 K. The two states' parabolas cross 0.01 eV up, which is the classical barrier to capture without light. Any error in HSE06's gap passes into these energies. This capture is at the level (+4/+3), 0.46 eV above the valence-band top and 0.38 eV below the conduction-band bottom. That isn't among the levels above, since the state at a charge of +4 misses being stable by 0.09 eV where it comes nearest. In that state, with one unpaired electron, it has 4 Se at 2.07 to 2.10 Å, where Se had 6 Bi at 3.07 Å (of which 6 Bi are now 3.38 to 6.63 Å away), and lies 4.2 Å off the site.", "That near the conduction-band bottom, and at so high a charge, (+3/−3) may not lie in the gap at all, given the error of the correction for the cell's size. At a charge of +5 the correction for the cell's size is 0.5 eV. It takes the charge as a point, and hasn't been tested here at so high a charge, so what rests on that state is less sure than usual."], "on DD-RSH-CAM": ["Our DFT code then relaxed the perfect cell and ten of the defect's structures in DD-RSH-CAM, on the same lattice but without dispersion forces. The perfect cell's atoms moved by up to 0.02 Å, which gained 0.01 eV, and the defect's structures were given the same moves beforehand. The valence-band top and the gap of 0.75 eV are DD-RSH-CAM's by our DFT code for the crystal's own cell, whose atoms were relaxed likewise, but on a k-mesh and with its symmetry kept. That widened the gap by 0.02 eV. DD-RSH-CAM's share of exact exchange falls from 100% at short range to 6% at long range, which is the inverse of the crystal's electronic permittivity, and is half way between at 0.4 Å.", "At each structure's end our DFT code searched for a lower electronic state, with the net spin free. The atoms were held in that search, so it can miss a state that is lower only once they have moved. For the states that count it found none more than 0.03 eV lower.", "With r²SCAN+rVV10, VASP also relaxed the states that are stable or nearly so in a larger supercell, of 95 atoms whose images lie 14.3 Å apart, and corrected them likewise. That changed their energies by +0.88 eV at +5, +0.67 eV at +4, +0.35 eV at +3, +0.29 eV at +2, +0.21 eV at +1, +0.07 eV at 0, +0.04 eV at −1, +0.15 eV at −2 and +0.32 eV at −3. In that cell they and the perfect crystal were last relaxed with four k-points in place of one, which by itself changed their energies by up to 0.23 eV, except that a state with a trapped or a widely spread carrier kept one, and takes that change from a state without it. DD-RSH-CAM wasn't run in that cell, and its energies at those charges are given the same changes. A still larger cell might move a level by up to as much again, either way. Any other charge takes the change of the nearest one that was repeated.", "As the Fermi level rises through the gap, the defect's charge goes from +5 to +3, then −3. (+5/+3) lies 0.43 eV above the valence-band top and 0.32 eV below the conduction-band bottom. It takes more than one electron at once, but there the charge +4 lies 0.09 eV higher, so near that a negative U isn't shown. (+3/−3) lies 0.73 eV above the valence-band top and 0.01 eV below the conduction-band bottom. It takes more than one electron at once (negative U), and there the charge +2 lies 0.00 eV higher by a hydrogen-like estimate, +1 lies 0.01 eV higher by a hydrogen-like estimate, 0 lies 0.02 eV higher by a hydrogen-like estimate, −1 lies 0.80 eV higher and −2 lies 0.40 eV higher.", "Counting from the valence-band top, the study from r²SCAN+rVV10's energies, in HSE06's gap of 0.8 eV, has (+5/+3) at 0.43 eV; (+3/−3) at 0.70 eV. That puts (+5/+3) 0.38 eV and (+3/−3) 0.11 eV below HSE06's conduction-band bottom. Not all of that study's levels are settled.", "At a charge of −3, it has 6 Bi at 2.63 to 2.68 Å, where Se had 6 Bi at 3.07 Å. At a charge of +3, it has 4 Se at 2.07 to 2.11 Å, where Se had 6 Bi at 3.07 Å (of which 6 Bi are now 3.38 to 6.55 Å away), and lies 4.2 Å off the site. At a charge of +5, it has 4 Se at 2.08 Å, where Se had 6 Bi at 3.07 Å (of which 6 Bi are now 3.39 to 6.75 Å away), and lies 4.3 Å off the site.", "At a charge of +1 it can rearrange, but the best such structure that was found misses being stable by 0.19 eV where it comes nearest: it has 2 Se at 1.95 Å and 1 Bi at 2.39 Å, where Se had 6 Bi at 3.07 Å (of which 5 Bi are now 4.09 to 6.11 Å away), and lies 3.2 Å off the site, and one Bi atom has moved 1.6 Å away from the defect's site.", "The defect's own relaxation in DD-RSH-CAM gained 0.03 eV at +5, 0.03 eV at +4, 0.04 eV at +3, 0.02 eV at +2, 0.03 eV at +1, 0.02 eV at 0, 0.01 eV at −1, 0.02 eV at −2 and 0.01 eV at −3.", "The following capture's numbers are only for information, and aren't settled, since one of its two states isn't counted as stable. At a charge of +4 the defect can capture an electron from the conduction-band bottom, which frees 0.41 eV. The atoms then move, by 3.4 amu^½ Å in mass-weighted distance, and give 0.12 eV to phonons, so the emission peaks at 0.29 eV. By the forces that set off that motion, the phonons' mean energy is 15 meV, and so the Huang–Rhys factor is 8.4. That makes the band 0.10 eV wide at half its height in the cold, and 0.19 eV at 300 K. The two states' parabolas cross 0.17 eV up, which is the classical barrier to capture without light. Any error in DD-RSH-CAM's gap passes into these energies. This capture is at the level (+4/+3), 0.34 eV above the valence-band top and 0.41 eV below the conduction-band bottom. That isn't among the levels above, since the state at a charge of +4 misses being stable by 0.09 eV where it comes nearest. In that state, with one unpaired electron, it has 4 Se at 2.07 to 2.10 Å, where Se had 6 Bi at 3.07 Å (of which 6 Bi are now 3.38 to 6.65 Å away), and lies 4.2 Å off the site.", "That near the conduction-band bottom, and at so high a charge, (+3/−3) may not lie in the gap at all, given the error of the correction for the cell's size. At a charge of +5 the correction for the cell's size is 0.5 eV. It takes the charge as a point, and hasn't been tested here at so high a charge, so what rests on that state is less sure than usual."]}, "run_times": ["HSE06 single point, with a search for lower states, in our DFT code, 2 runs (50 atoms): 202 to 580 s each on 8 vCPUs (AMD EPYC, Intel Xeon).", "HSE06 relaxation, with a search for lower states, in our DFT code, 11 runs (50 atoms): 247 to 1,836 s each on 8 vCPUs (AMD EPYC, Intel Xeon).", "HSE06 band edges of the host in our DFT code (5 atoms): 5 s on 16 vCPUs (AMD EPYC).", "HSE06 relaxation of the host's own cell in our DFT code (5 atoms): 45 s on 8 vCPUs (Intel Xeon).", "HSE06 band edges of the host in our DFT code (5 atoms): 14 s on 8 vCPUs (AMD EPYC).", "DD-RSH-CAM single point, with a search for lower states, in our DFT code, 2 runs (50 atoms): 95 to 701 s each on 8 vCPUs (AMD EPYC, Intel Xeon).", "DD-RSH-CAM relaxation, with a search for lower states, in our DFT code, 11 runs (50 atoms): 344 to 2,141 s each on 8 vCPUs (AMD EPYC, Intel Xeon).", "DD-RSH-CAM band edges of the host in our DFT code, 2 runs (5 atoms): 8 to 17 s each on 16 vCPUs (AMD EPYC, Intel Xeon).", "DD-RSH-CAM relaxation of the host's own cell in our DFT code (5 atoms): 32 s on 8 vCPUs (AMD EPYC).", "HSE06 single point of a reference in our DFT code, 2 runs (3 to 12 atoms): 17 to 18 s each on 8 vCPUs (AMD EPYC).", "r²SCAN+rVV10 single point, with a search for lower states, in our DFT code, 4 runs (50 atoms): 51 to 172 s each on 8 vCPUs (AMD EPYC, Intel Xeon).", "r²SCAN+rVV10 single point of a reference in our DFT code, 2 runs (3 to 12 atoms): 3 s each on 8 vCPUs (AMD EPYC)."]}